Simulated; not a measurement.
{"formula": "NiPdZn2", "space_group": "Fm-3m", "property": "optical response and colour of a metal", "method": {"name": "r²SCAN", "program": "dft", "known_error": "In our tests on 21 metals, its reflectance near 633 nm missed the measured one by 4 percentage points in the median, but by 19 to 28 in copper, TiN and AuAl₂, and in an earlier test by 38 in VN."}, "notes": ["The spectrum is that of independent particles, without local fields or spin–orbit coupling. The free electrons' damping isn't calculated, but taken as 0.1 eV. The transitions between bands are smeared by 0.1 eV, and their lifetimes, which would smooth peaks and dips, are left out.", "A reflectance is a flat surface's at normal incidence, and the colour is that of its mirror reflection in daylight. They and ε are means over polarisations. The film is free-standing and has that mean ε, and the sunlight is AM1.5G. The sphere is far smaller than the wavelength, and a value for a range is a mean over photon energy. The dip is the lowest clear local minimum from 390 to 750 nm, and its place is only rough.", "The lowest plasmon is taken as the first energy at which ε₁ rises through zero with an ε₂ under 2, or under 5 if that zero is sharp. The strongest peak of energy loss can lie far higher. Over 8 eV ε₁ often grazes zero, so the plasmon can be many eV wide, and another zero could have counted. Its energy hasn't been tested against measurement."], "values": {"unscreened_plasma_energy_of_free_electrons_eV": 6.61, "lowest_plasmon_eV": 13.45, "interband_onset_eV": null, "reflectance_percent": {"450 nm": 55, "550 nm": 56, "633 nm": 49, "650 nm": 51}, "permittivity_at_633_nm": {"ε1": -2.0, "ε2": 12}, "dip_in_reflectance": {"wavelength_nm": 610, "reflectance_percent": 48}, "interband_ε2": {"0.5 eV": 39, "0.75 eV": 24, "1 eV": 16, "1.25 eV": 15, "1.5 eV": 15, "2 eV": 12, "3 eV": 8.5, "5 eV": 6.0}, "plasmonic_quality_−ε1/ε2_at_633_nm": 0.17, "colour_CIELAB": {"L*": 79, "a*": -7, "b*": -1, "C*": 7}, "sunlight_absorbed_by_an_opaque_piece_percent": 34, "daylight_through_a_10_nm_film_percent": 28, "absorption_of_a_small_sphere_in_water_um2_per_um3": {"400 to 700 nm": 22, "700 to 1350 nm": 6.1}, "mean_interband_ε2_from_800_to_2500_nm": 20}, "structure": {"cell": {"a": 5.899}, "sites": [["Ni", "4a", 0, 0, 0], ["Pd", "4b", 0.5, 0.5, 0.5], ["Zn", "8c", 0.25, 0.25, 0.25]], "relaxed_in": "r²SCAN", "starting_structure": "a calculated one from the Alexandria database"}, "ground_state": {"method": "r²SCAN", "program": "dft", "energy_above_hull_meV_per_atom": 55, "magnetic_order": "none"}, "notes_on_the_results": {"notes": ["The mean ε₁ first rises through zero at 2.07 eV, but with an ε₂ of 14 that is too damped to count as a plasmon. The lowest zero that is sharp, or has little loss, is the plasmon at 13.45 eV.", "Up to 8 eV, the mean ε₂ of the transitions between bands has local peaks of 18 at 2.2 eV and 7.7 at 4.7 eV. It is already over 1 at 0.3 eV, the lowest energy that is looked at, so no onset is given. A clear window, in which it stays under 1 just above the plasmon, is looked for only where the plasmon lies under 5 eV.", "Between 0.5 and 5 eV, a small sphere of it in water absorbs with its most prominent peak at 3.83 eV, where its cross-section for each volume is 58 μm² per μm³ and ε is −0.89 + 5.8i. The sphere's plasmon needs ε₁ near −3.5 and a small ε₂."]}, "run_times": {"this_property": ["r²SCAN single point with independent-particle optics (4 atoms, 11×11×11 k-mesh, 59 bands, k·p interpolation between the k-points): 22 s on 4 vCPUs (Intel Xeon)."]}}